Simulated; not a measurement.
{"series": "Reduction of Sn(IV) with 2 × L, at a net charge of +2, to Sn(II), with no proton", "what_changes": "the ligand L", "about": "These values are gathered from the members' own records, and the series may have further members that aren't given here. A pair of members is compared in the methods that have both. The methods disagree on it if two put it in opposite orders, each by more than any stated margin, and it's otherwise too close to tell if one is within that margin. Signs are counted likewise. A percentage is null where the mean size is within the margin. Agreement between methods doesn't show that they're right.", "quantities": [{"quantity": "standard potential against the hydrogen electrode, in V, with 12 outer waters", "methods_and_checks": ["Single points in def2-TZVPD and SMD water, with any CCSD(T) in a local approximation (DLPNO) and near its basis limit, on B3LYP-D4's structures and vibrations of the lowest forms that a learned potential proposed, at 25 °C. Any CCSD(T) has ωB97M-V's outer waters. All methods share their arrangements, which scatter by about 6 kJ/mol a solute, so small differences between members may be chance. Against 76 potentials that were measured, or follow from measured constants, ωB97M-V's values with 12 outer waters were 0.20 V off on average (34% of their mean size), with a mean error of +0.12. The other methods' average misses were: PBE0-D3(BJ) 0.19, r²SCAN-D4 0.31, CCSD(T) 0.08 (on 12). Between like-charged cases that differ only in the ion or the ligand, the 104 changes were off by 35% of their measured mean size, and 96% of the 83 of 0.2 V or more had the right sign. Within one oxidation state, the 46 changes were off by 14% of their measured mean size, and 100% of the 35 of 0.2 V or more had the right sign. The check of ωB97M-V, whose marks were 0.3 V, 50% and 85%, was passed."], "members": [{"member": "chloride", "note": "[SnCl₂(H₂O)₄]²⁺ + 2 e⁻ ⇌ [SnCl₂(H₂O)] + 3 H₂O.", "ωB97M-V": 0.17, "PBE0-D3(BJ)": 0.37, "r²SCAN-D4": 0.18, "CCSD(T)": 0.16}, {"member": "fluoride", "note": "[SnF₂(H₂O)₄]²⁺ + 2 e⁻ ⇌ [SnF₂(H₂O)] + 3 H₂O.", "ωB97M-V": 0.12, "PBE0-D3(BJ)": 0.27, "r²SCAN-D4": 0.09, "CCSD(T)": 0.09}], "agreement": {"margin": 0.05, "all methods": {"on_each_member's_sign": {"agree": 2, "disagree": 0}, "on_each_pair's_order": {"agree": 0, "disagree": 0, "too_close_to_tell": 1}}, "PBE0-D3(BJ) against ωB97M-V": {"on_each_member's_sign": {"agree": 2, "disagree": 0}, "on_each_pair's_order": {"agree": 0, "disagree": 0, "too_close_to_tell": 1}, "mean_difference": 0.175, "mean_absolute_difference_as_percent_of_the_mean_size": 120.7, "mean_absolute_difference_in_changes_between_members_as_percent_of_their_mean_size": 100.0}, "r²SCAN-D4 against ωB97M-V": {"on_each_member's_sign": {"agree": 2, "disagree": 0}, "on_each_pair's_order": {"agree": 0, "disagree": 0, "too_close_to_tell": 1}, "mean_difference": -0.01, "mean_absolute_difference_as_percent_of_the_mean_size": 13.8, "mean_absolute_difference_in_changes_between_members_as_percent_of_their_mean_size": 80.0}, "CCSD(T) against ωB97M-V": {"on_each_member's_sign": {"agree": 2, "disagree": 0}, "on_each_pair's_order": {"agree": 0, "disagree": 0, "too_close_to_tell": 1}, "mean_difference": -0.02, "mean_absolute_difference_as_percent_of_the_mean_size": 13.8, "mean_absolute_difference_in_changes_between_members_as_percent_of_their_mean_size": 40.0}}}, {"quantity": "standard potential against the hydrogen electrode, in V, with no outer waters", "methods_and_checks": ["Single points in def2-TZVPD and SMD water, with any CCSD(T) in a local approximation (DLPNO) and near its basis limit, on B3LYP-D4's structures and vibrations of the lowest forms that a learned potential proposed, at 25 °C. Each species' form was chosen by ωB97M-V, allowing for outer waters, and so needn't be its lowest without them, or in another method. Against 76 potentials that were measured, or follow from measured constants, ωB97M-V's values with no outer waters were 0.47 V off on average (83% of their mean size), with a mean error of +0.43. The other methods' average misses were: PBE0-D3(BJ) 0.36, r²SCAN-D4 0.27, LC-ωPBE-D3(BJ) 0.44, CCSD(T) 0.29 (on 12). Between like-charged cases that differ only in the ion or the ligand, the 104 changes were off by 29% of their measured mean size, and 99% of the 83 of 0.2 V or more had the right sign. Within one oxidation state, the 46 changes were off by 18% of their measured mean size, and 100% of the 35 of 0.2 V or more had the right sign. The check of ωB97M-V, whose marks were 0.3 V, 50% and 85%, was missed."], "members": [{"member": "chloride", "note": "[SnCl₂(H₂O)₄]²⁺ + 2 e⁻ ⇌ [SnCl₂(H₂O)] + 3 H₂O.", "ωB97M-V": 0.98, "PBE0-D3(BJ)": 0.91, "r²SCAN-D4": 0.81, "LC-ωPBE-D3(BJ)": 0.73, "CCSD(T)": 0.88}, {"member": "fluoride", "note": "[SnF₂(H₂O)₄]²⁺ + 2 e⁻ ⇌ [SnF₂(H₂O)] + 3 H₂O.", "ωB97M-V": 0.91, "PBE0-D3(BJ)": 0.83, "r²SCAN-D4": 0.71, "LC-ωPBE-D3(BJ)": 0.68, "CCSD(T)": 0.78}], "agreement": {"margin": 0.05, "all methods": {"on_each_member's_sign": {"agree": 2, "disagree": 0}, "on_each_pair's_order": {"agree": 0, "disagree": 0, "too_close_to_tell": 1}}, "PBE0-D3(BJ) against ωB97M-V": {"on_each_member's_sign": {"agree": 2, "disagree": 0}, "on_each_pair's_order": {"agree": 1, "disagree": 0}, "mean_difference": -0.075, "mean_absolute_difference_as_percent_of_the_mean_size": 7.9, "mean_absolute_difference_in_changes_between_members_as_percent_of_their_mean_size": 14.3}, "r²SCAN-D4 against ωB97M-V": {"on_each_member's_sign": {"agree": 2, "disagree": 0}, "on_each_pair's_order": {"agree": 1, "disagree": 0}, "mean_difference": -0.185, "mean_absolute_difference_as_percent_of_the_mean_size": 19.6, "mean_absolute_difference_in_changes_between_members_as_percent_of_their_mean_size": 42.9}, "LC-ωPBE-D3(BJ) against ωB97M-V": {"on_each_member's_sign": {"agree": 2, "disagree": 0}, "on_each_pair's_order": {"agree": 0, "disagree": 0, "too_close_to_tell": 1}, "mean_difference": -0.24, "mean_absolute_difference_as_percent_of_the_mean_size": 25.4, "mean_absolute_difference_in_changes_between_members_as_percent_of_their_mean_size": 28.6}, "CCSD(T) against ωB97M-V": {"on_each_member's_sign": {"agree": 2, "disagree": 0}, "on_each_pair's_order": {"agree": 1, "disagree": 0}, "mean_difference": -0.115, "mean_absolute_difference_as_percent_of_the_mean_size": 12.2, "mean_absolute_difference_in_changes_between_members_as_percent_of_their_mean_size": 42.9}}}]}